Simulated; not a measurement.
{"formula": "CsCuS4", "space_group": "P2_12_12_1", "property": "Seebeck coefficient against doping and temperature", "of": {"carriers": "electrons"}, "method": {"name": "Boltzmann equation at a constant relaxation time, on HSE06's bands with spin–orbit coupling, as our own script fitted them to its levels and r²SCAN's", "program": "The DFT code and BoltzTraP2 26.3.1", "known_error": "In our only tests with gaps over 1 eV in r²SCAN, on three oxides and TiCoSb, whose gaps reach 2.2 eV, it fell short of all 14 measured coefficients, typically by a third. Our checks add no k-points between the lines that a note describes, so a value can occasionally be off by several times what they show, above all where many bands cross near an edge, as in a supercell."}, "notes": ["Each mass is that of one parabolic band with as many electrons and the same conductivity or Seebeck coefficient.", "While one sign of carrier conducts, the coefficient depends on how the relaxation time changes with energy, and not on its length. The second set of values has scattering in proportion to the density of states, which in doped crystals missed measurements by more, nearly always falling short, and sometimes had the wrong sign.", "The highest power factor is sought among the dopings of 10¹⁷ to 10²¹ per cm³ that give the coefficient the carriers' own sign, and leave the Fermi level within 0.5 eV of the gap.", "Doping only moves the Fermi level in the static crystal's bands, which is crude at 10²¹ per cm³. Phonon drag and polarons are left out, and whether the crystal can be so doped or so heated isn't calculated.", "The remaining notes are on the crystal's structure and ground state.", "r²SCAN+rVV10 puts Cu's and Ag's filled d levels too high, so such a compound's gap is typically 0.6 to 1.1 eV too narrow, and can close."], "caution": "Some of these results are doubtful; see the notes after them.", "structure": {"cell": {"a": 5.208, "b": 8.713, "c": 13.472}, "sites": [["Cs", "4a", 0.1633, 0.0713, 0.3353], ["Cu", "4a", 0.0338, 0.1423, 0.0623], ["S", "4a", 0.0682, 0.568, 0.9239], ["S", "4a", 0.1212, 0.706, 0.5926], ["S", "4a", 0.1506, 0.3597, 0.8486], ["S", "4a", 0.1818, 0.9007, 0.0963]], "relaxed_in": "r²SCAN+rVV10", "starting_structure": "a measured one from the Crystallography Open Database"}, "values": {"net_doping_per_cm3": [1e+18, 1e+19, 1e+20, 1e+21], "seebeck_coefficient_microvolt_per_K": {"300 K": [-738, -539, -340, -132], "600 K": [-769, -571, -372, -168], "900 K": [-789, -590, -392, -189]}, "seebeck_coefficient_with_scattering_by_density_of_states_microvolt_per_K": {"300 K": [-728, -529, -329, -114], "600 K": [-757, -558, -359, -155], "900 K": [-781, -582, -383, -182]}, "seebeck_coefficient_by_axis_microvolt_per_K": {"a": {"300 K": [-738, -539, -340, -131], "600 K": [-768, -569, -370, -166], "900 K": [-786, -587, -388, -185]}, "b": {"300 K": [null, null, null, null], "600 K": [null, null, null, null], "900 K": [-869, -670, -472, -275]}, "c": {"300 K": [null, null, null, null], "600 K": [null, null, null, null], "900 K": [null, null, null, null]}}, "conductivity_over_relaxation_time_1e18_per_ohm_m_s": {"300 K": [0.017, 0.17, 1.7, 16], "600 K": [0.013, 0.13, 1.3, 12], "900 K": [0.0097, 0.097, 0.96, 8.7]}, "conductivity_over_relaxation_time_by_axis_1e18_per_ohm_m_s": {"a": {"300 K": [0.05, 0.5, 5.0, 48], "600 K": [0.038, 0.38, 3.7, 34], "900 K": [0.028, 0.28, 2.8, 25]}, "b": {"300 K": [null, null, null, null], "600 K": [null, null, null, null], "900 K": [0.0007, 0.007, 0.07, 0.71]}, "c": {"300 K": [null, null, null, null], "600 K": [null, null, null, null], "900 K": [null, null, null, null]}}, "fermi_level_above_the_conduction_band_bottom_eV": {"300 K": [-0.17, -0.11, -0.05, 0.03], "600 K": [-0.38, -0.26, -0.14, -0.01], "900 K": [-0.6, -0.43, -0.25, -0.06]}, "conductivity_mass_in_electron_masses": {"300 K": [1.7, 1.7, 1.7, 1.7], "600 K": [2.2, 2.2, 2.2, 2.4], "900 K": [2.9, 2.9, 2.9, 3.2]}, "seebeck_mass_in_electron_masses": {"300 K": [6.6, 6.6, 6.5, 5.1], "600 K": [4.2, 4.2, 4.2, 3.6], "900 K": [3.3, 3.3, 3.2, 2.9]}, "highest_power_factor_over_relaxation_time_1e10_W_per_m_K2_s": {"300 K": 33, "600 K": 34, "900 K": 31}, "doping_at_that_power_factor_per_cm3": {"300 K": 5e+20, "600 K": 7e+20, "900 K": 9e+20}, "seebeck_coefficient_at_that_power_factor_microvolt_per_K": {"300 K": -189, "600 K": -196, "900 K": -200}, "gap_of_these_bands_eV": 2.82}, "ground_state": {"method": "r²SCAN+rVV10", "program": "dft", "energy_above_hull_meV_per_atom": 5, "magnetic_order": "none"}, "notes_on_the_results": {"notes": ["The bands are r²SCAN's, corrected by a fit to HSE06's own levels at 34 k-points. Near the edges the fit misses a point that is left out of it by about 6 meV, on average.", "The bands have a gap of 2.82 eV, against a gap of 1.97 eV in r²SCAN with spin–orbit coupling.", "The sums count the calculated bands' states within 1.2 eV of the band edges, with BoltzTraP2's limit on the Fermi function's argument (fd._FD_XMAX) set to 60. For the second set, our script finds the mean squared velocity at each energy in bins of 0.005 meV, on up to eight randomly shifted k-meshes.", "BoltzTraP2 interpolated the bands from 377 k-points that symmetry leaves distinct, and misses further points near the edges by about 2 meV. The crystal's lattice planes lie up to 13.5 Å apart, so each k-point near a band edge was put on a line of 16 across the zone, at right angles to those planes. As a check, the sums were repeated with lines of half as many, and with a Fourier series that is smoother from one line to the next, each time with other random shifts. That changes the given tables of Seebeck coefficients and conductivities by 5% or less, with a coefficient's size taken as at least 86 μV/K and at most 500. Any that it changes by over 5%, or doesn't give, is null, as is an axis's coefficient wherever its conductivity is. So is any mass or power factor that rests on one, or itself changes by over 10%, or whose best doping isn't settled. The values along an axis are null wherever it conducts under 2% as well as the best, since the fit's errors of a few meV can exceed the bands' own dispersion along it.", "The values without an axis are for grains of all orientations side by side. It can conduct under 5% as well along b and along c as it does at best, so the coefficient there is of little use."]}, "run_times": {"this_property": ["r²SCAN single point (24 atoms, 16 k-points): 16 s on 4 vCPUs (AMD EPYC).", "r²SCAN single point (24 atoms, 60 k-points): 18 s on 16 vCPUs (AMD EPYC).", "r²SCAN single point with band energies, 3 runs (24 atoms, 16 k-points): from 12 s (bands at 19 k-points) to 35 s (bands at 48 k-points) on 16 vCPUs (AMD EPYC), summing to 64 s.", "r²SCAN+SOC single point with band energies, 7 runs (24 atoms, 16 k-points): from 18 s (bands at 4 k-points) to 3.7 min (bands at 57 k-points) on 16 vCPUs, summing to 11 min.", "Gaussian-process model of a hybrid's correction to the bands, 3 runs: 1 to 2 s each on 4 vCPUs (Intel Xeon), summing to 4 s.", "HSE06+SOC single point with band energies, 4 runs (24 atoms, 6 k-points, light settings): from 4.8 min (bands at 6 k-points) to 8.8 min (bands at 9 k-points) on 32 vCPUs (Intel Xeon), summing to 26 min.", "r²SCAN+SOC single point with band energies, 4 runs (24 atoms, 16 k-points, bands at 72 k-points): 4.2 to 7.3 min each on 16 vCPUs (Intel Xeon), summing to 23 min.", "BoltzTraP2, band interpolation and Boltzmann transport, 3 runs (24 atoms, 48 bands): from 45 s (211 irreducible k-points) to 50 s (377 irreducible k-points) on 4 vCPUs (AMD EPYC), summing to 2.4 min.", "Together these used 23 vCPU-hours."]}}